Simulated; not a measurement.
{"material": "amorphous SiO₂/largely crystalline HfO₂ with an oxide layer of 75% Pm and 25% W", "family": "dipole layers between amorphous silica and largely crystalline hafnia", "design": {"dopant": "W", "codopant": "Pm", "share": 75}, "added_cations_1e14_per_cm2": {"Pm": 5.44, "W": 1.81}, "method": "Learned potentials made this structure. NEP89 quenched the two films, and PET-MAD relaxed them, and then, with every mass set to 25 u, melted the middle of the stack at 5000 K, held it at 3200 K for 4.5 ps, cooled it to 1400 K in 9 ps and then to 100 K, and relaxed it. r²SCAN in our DFT code at 500 eV (PAW, Γ point, dipole correction) then relaxed it for up to 12 steps, towards 0.12 eV/Å. Atoms tagged 0 stayed where the potentials put them, and those tagged 2 moved as one body. The undoped stacks' and crystalline oxides' values were calculated beforehand in our DFT code, with the same PAW files. A threshold shift is the vacuum step of a blank, which is the same stack with a layer of HfO₂, less this stack's. The learned potential is poor for open 4f shells, so it melted La in place of Pm, and only the DFT relaxation tells the two apart. There Pm is trivalent, with its 4f electrons held in the core, so their levels are left out of the gap.", "check_against_measurements": "This method missed its check: for six elements, differences between mean shifts were 0.32 V off, where 0.25 was allowed and predicting no change gives 0.44. That supports a large change's direction, and not its size. The other quantities are unchecked. No measured shift was compared for Pm. No measured shift was compared for W.", "limits": "There is no silicon channel, gate metal or fixed charge, and the layer was put at the interface by hand. The potentials have no explicit long-range electrostatics. PET-MAD's energies favour large dipoles more than r²SCAN's do, so it probably exaggerates differences between layers. The slab's free faces can set its gap. The melt's height is fixed by an assumed volume for each oxide, which the added thickness mostly repeats.", "note": "This is one small glass. Its step scatters from glass to glass by 0.6 to 1.2 V, depending on the layer, so only the mean of many is a prediction. A state's shares are as our DFT code divides it among the atoms, and another division would give other shares.", "caution": "Some of these results are doubtful; see the notes after them.", "zero_of_the_shifts": "The blank only adds HfO₂ to HfO₂, which should shift nothing, yet its vacuum step lies 0.26 ± 0.05 V from that of the stack with no layer, for an unknown cause. So the zero of these shifts is unsure by about that much, and those from the blank were mostly more negative than the measured ones.", "threshold_shift_of_all_cells_V": {"mean": -0.418, "standard_error": 0.075, "cells": 128, "mean_from_the_stack_with_no_layer": -0.153}, "r2SCAN": {"vacuum_step_hafnia_less_silica_eV": -1.25, "slab_gap_eV": 2.729, "highest_filled_state_shares": {"O": 0.94, "Si": 0.03, "Hf": 0.0, "W": 0.0, "Pm": 0.03}, "lowest_empty_state_shares": {"O": 0.39, "Si": 0.0, "Hf": 0.06, "W": 0.54, "Pm": 0.01}, "threshold_shift_V": -0.27, "largest_force_left_eV_per_angstrom": 0.086, "dopants": {"Pm": {"effective_coordination_number": 5.7, "oxygen_bond_angstrom": 2.375, "share_of_its_oxygens_on_Si": 0.36, "share_of_its_oxygens_on_Hf": 0.52}, "W": {"effective_coordination_number": 4.91, "oxygen_bond_angstrom": 1.861, "share_of_its_oxygens_on_Si": 0.0, "share_of_its_oxygens_on_Hf": 0.82}}, "Si_O_Si_bridges": 45, "oxygens_on_one_Si": 6, "O_O_bonds": 0}, "structure_from_the_learned_potentials": {"cell_angstrom": [10.5, 10.5, 30.0], "elements": "O Si O Si O O O Si O O Si Si O O Si Si O Si O Si O O O O O O Si O O Si Si O Si O O O O O O O O O Si O Si Si Si Si O O O O O O O O Si Si O O O O Si Si O O Si O O O O Si O O Hf O Hf O O O O O O O Hf Hf O Hf O O O O O O O O O O O Hf O Hf O O O Hf Hf O Hf O Hf O O O O Hf O O O O O Hf Hf Hf O Hf O Hf O O O O O Hf Hf O Hf Hf Hf O Hf O Hf O O W O O O O O Pm Pm O Pm O Pm O Pm W O O O O O Pm O", "tags": "10011010111001110001011000111001110010000001100101111000100010110011111012112111111111122212211122222221211122212221212122211111222121122221112211111111111111111111111", "positions_angstrom": [[4.564, 0.642, 14.54], [8.084, 5.656, 6.753], [2.458, 1.23, 7.95], [1.766, 0.942, 12.089], [4.064, 6.074, 10.062], [4.621, 7.228, 5.658], [2.443, 3.166, 9.98], [8.967, 0.831, 7.338], [4.159, 7.12, 12.399], [5.727, 8.143, 10.55], [2.888, 3.554, 11.467], [7.81, 8.662, 6.955], [7.625, 8.585, 8.588], [8.347, 6.602, 10.878], [3.148, 6.403, 11.36], [6.606, 9.198, 9.694], [8.011, 5.58, 8.382], [2.859, 3.557, 5.92], [8.404, 7.239, 6.426], [8.311, 6.763, 12.524], [5.014, 1.647, 7.396], [7.321, 10.09, 10.818], [8.857, 1.663, 11.163], [6.356, 9.006, 6.323], [0.539, 3.223, 8.118], [4.599, 8.04, 8.122], [5.828, 2.619, 11.357], [9.268, 4.261, 10.534], [6.866, 7.516, 12.857], [5.016, 5.669, 6.072], [3.93, 6.607, 8.548], [5.654, 1.306, 12.281], [1.238, 7.396, 9.377], [2.519, 5.04, 11.956], [9.648, 1.973, 6.389], [4.716, 5.544, 7.65], [1.234, 0.772, 10.566], [10.43, 6.488, 9.106], [6.643, 5.344, 5.988], [5.637, 10.237, 8.912], [2.336, 6.854, 8.306], [2.965, 3.714, 7.532], [6.07, 1.26, 8.543], [7.117, 3.42, 11.932], [5.513, 7.979, 12.138], [10.417, 3.417, 6.599], [4.815, 8.59, 6.592], [8.581, 0.129, 11.674], [9.85, 0.458, 8.632], [9.802, 9.74, 11.05], [8.393, 10.404, 13.253], [2.076, 2.527, 12.428], [1.881, 7.288, 10.885], [3.967, 4.629, 5.325], [7.546, 1.38, 7.896], [0.984, 8.976, 9.197], [4.567, 0.333, 12.981], [3.644, 0.997, 6.807], [3.87, 9.921, 6.377], [9.304, 4.615, 6.368], [4.488, 3.472, 11.596], [1.226, 3.705, 5.617], [9.038, 5.709, 9.703], [8.776, 3.198, 11.726], [8.76, 9.914, 6.55], [3.258, 1.998, 5.561], [0.206, 10.25, 9.804], [5.271, 9.366, 12.947], [5.977, 2.26, 9.802], [9.393, 3.128, 13.226], [0.879, 0.488, 13.341], [2.073, 2.758, 8.484], [0.426, 5.188, 19.764], [3.259, 9.162, 22.853], [5.815, 9.676, 18.894], [8.451, 7.771, 21.111], [1.507, 8.048, 23.138], [2.031, 0.887, 16.58], [1.398, 0.328, 20.231], [10.186, 6.022, 17.079], [6.246, 4.702, 19.926], [8.539, 5.927, 19.372], [4.925, 2.403, 20.978], [5.078, 6.723, 19.049], [5.723, 5.198, 17.931], [3.348, 7.1, 20.261], [4.018, 10.25, 19.554], [10.258, 0.135, 24.241], [8.506, 4.232, 24.667], [5.005, 4.232, 24.675], [9.86, 0.564, 16.182], [8.509, 1.427, 24.616], [1.51, 9.486, 24.665], [5.101, 7.989, 21.029], [1.826, 4.476, 17.627], [1.521, 7.761, 21.002], [10.257, 9.162, 22.852], [8.506, 9.484, 24.667], [5.007, 6.675, 24.618], [3.259, 5.382, 24.243], [10.254, 1.385, 22.656], [3.259, 0.132, 24.244], [1.504, 6.676, 24.61], [8.57, 2.617, 21.021], [1.503, 1.428, 24.614], [10.303, 1.545, 20.455], [10.193, 6.993, 20.44], [9.434, 0.574, 18.967], [6.758, 0.133, 24.243], [3.26, 3.912, 22.852], [8.506, 2.797, 23.141], [6.644, 0.984, 19.009], [6.753, 3.913, 22.854], [3.259, 1.386, 22.661], [5.008, 9.483, 24.67], [8.513, 1.549, 17.332], [6.752, 6.636, 22.661], [9.369, 3.262, 16.442], [6.755, 9.164, 22.851], [1.564, 2.782, 20.993], [10.257, 6.635, 22.657], [8.506, 8.048, 23.141], [6.756, 5.381, 24.245], [1.749, 6.581, 16.872], [3.042, 5.084, 20.099], [8.58, 7.395, 17.564], [7.172, 8.168, 18.88], [3.217, 1.242, 20.567], [1.51, 4.234, 24.667], [3.258, 6.636, 22.66], [5.011, 1.426, 24.619], [10.053, 8.116, 18.787], [8.509, 6.674, 24.611], [9.474, 4.467, 18.214], [6.759, 6.741, 20.445], [10.258, 3.91, 22.852], [5.007, 8.045, 23.142], [1.509, 2.797, 23.14], [10.258, 5.382, 24.24], [7.076, 1.456, 15.989], [6.774, 2.69, 20.179], [5.054, 3.676, 16.768], [5.006, 2.795, 23.144], [6.756, 1.387, 22.659], [7.354, 5.749, 16.969], [1.892, 3.922, 19.335], [2.428, 7.488, 18.524], [5.429, 9.772, 17.037], [8.188, 5.449, 13.418], [8.435, 8.553, 16.01], [4.041, 5.928, 16.856], [6.794, 9.872, 14.967], [7.554, 3.877, 14.7], [7.789, 3.261, 18.431], [10.318, 9.115, 14.383], [5.138, 4.813, 14.272], [4.192, 1.394, 16.715], [2.36, 5.684, 15.067], [0.976, 9.898, 17.974], [3.842, 4.657, 15.438], [1.174, 8.286, 16.145], [0.16, 2.897, 18.91], [3.215, 0.207, 12.133], [3.024, 3.057, 15.237], [9.553, 7.619, 13.015], [0.708, 2.212, 15.069], [3.062, 2.514, 18.941]]}, "structure_after_r2SCAN": {"cell_angstrom": [10.5, 10.5, 30.0], "elements": "O Si O Si O O O Si O O Si Si O O Si Si O Si O Si O O O O O O Si O O Si Si O Si O O O O O O O O O Si O Si Si Si Si O O O O O O O O Si Si O O O O Si Si O O Si O O O O Si O O Hf O Hf O O O O O O O Hf Hf O Hf O O O O O O O O O O O Hf O Hf O O O Hf Hf O Hf O Hf O O O O Hf O O O O O Hf Hf Hf O Hf O Hf O O O O O Hf Hf O Hf Hf Hf O Hf O Hf O O W O O O O O Pm Pm O Pm O Pm O Pm W O O O O O Pm O", "tags": "10011010111001110001011000111001110010000001100101111000100010110011111012112111111111122212211122222221211122212221212122211111222121122221112211111111111111111111111", "positions_angstrom": [[4.554, 0.792, 14.373], [8.084, 5.656, 6.753], [2.458, 1.23, 7.95], [1.822, 0.993, 11.978], [4.077, 6.086, 10.062], [4.621, 7.228, 5.658], [2.47, 3.216, 9.955], [8.967, 0.831, 7.338], [4.168, 7.175, 12.39], [5.734, 8.167, 10.549], [2.934, 3.6, 11.434], [7.81, 8.662, 6.955], [7.625, 8.585, 8.588], [8.326, 6.691, 10.801], [3.167, 6.438, 11.359], [6.614, 9.204, 9.685], [8.011, 5.58, 8.382], [2.859, 3.557, 5.92], [8.404, 7.239, 6.426], [8.372, 6.857, 12.447], [5.014, 1.647, 7.396], [7.363, 10.115, 10.761], [8.858, 1.743, 11.035], [6.356, 9.006, 6.323], [0.539, 3.223, 8.118], [4.599, 8.04, 8.122], [5.874, 2.658, 11.308], [9.287, 4.322, 10.498], [6.902, 7.554, 12.844], [5.016, 5.669, 6.072], [3.93, 6.607, 8.548], [5.726, 1.289, 12.146], [1.236, 7.396, 9.373], [2.561, 5.067, 11.96], [9.648, 1.973, 6.389], [4.716, 5.544, 7.65], [1.263, 0.837, 10.468], [10.43, 6.488, 9.106], [6.643, 5.344, 5.988], [5.637, 10.237, 8.912], [2.336, 6.854, 8.306], [2.965, 3.714, 7.532], [6.07, 1.26, 8.543], [7.15, 3.452, 11.922], [5.541, 8.002, 12.136], [10.417, 3.417, 6.599], [4.815, 8.59, 6.592], [8.6, 0.23, 11.58], [9.85, 0.458, 8.632], [9.85, 9.825, 11.054], [8.4, 10.567, 13.158], [2.11, 2.564, 12.375], [1.889, 7.296, 10.874], [3.967, 4.629, 5.325], [7.546, 1.38, 7.896], [0.984, 8.976, 9.197], [4.588, 0.382, 12.847], [3.644, 0.997, 6.807], [3.87, 9.921, 6.377], [9.304, 4.615, 6.368], [4.525, 3.484, 11.57], [1.226, 3.705, 5.617], [9.031, 5.753, 9.686], [8.812, 3.253, 11.668], [8.76, 9.914, 6.55], [3.258, 1.998, 5.561], [0.235, 10.271, 9.777], [5.284, 9.407, 12.923], [6.004, 2.322, 9.749], [9.466, 3.136, 13.141], [0.943, 0.557, 13.232], [2.073, 2.758, 8.484], [0.58, 5.475, 19.321], [3.466, 9.533, 22.373], [6.001, 9.946, 18.613], [8.652, 8.115, 20.638], [1.714, 8.419, 22.659], [2.151, 1.154, 16.329], [1.598, 0.658, 19.75], [10.335, 6.265, 16.657], [6.465, 4.96, 19.561], [8.709, 6.207, 18.965], [5.112, 2.731, 20.528], [5.271, 6.913, 18.68], [5.909, 5.36, 17.565], [3.545, 7.47, 19.758], [4.19, 10.635, 19.09], [10.464, 0.506, 23.762], [8.713, 4.603, 24.188], [5.212, 4.603, 24.195], [10.009, 0.728, 15.906], [8.716, 1.798, 24.137], [1.716, 9.857, 24.185], [5.326, 8.435, 20.504], [2.001, 4.807, 17.165], [1.704, 8.098, 20.524], [10.463, 9.533, 22.372], [8.713, 9.855, 24.188], [5.214, 7.046, 24.138], [3.465, 5.753, 23.764], [10.461, 1.756, 22.177], [3.466, 0.502, 23.764], [1.711, 7.047, 24.13], [8.811, 2.988, 20.566], [1.71, 1.799, 24.134], [10.513, 1.86, 20.004], [10.383, 7.303, 19.98], [9.612, 0.825, 18.608], [6.964, 0.504, 23.764], [3.466, 4.283, 22.373], [8.712, 3.168, 22.662], [6.902, 1.223, 18.662], [6.96, 4.284, 22.374], [3.466, 1.756, 22.182], [5.214, 9.854, 24.191], [8.634, 1.751, 16.989], [6.959, 7.007, 22.182], [9.509, 3.442, 16.069], [6.962, 9.535, 22.372], [1.766, 3.129, 20.534], [10.464, 7.006, 22.177], [8.713, 8.419, 22.661], [6.962, 5.752, 23.766], [1.865, 6.908, 16.431], [3.188, 5.452, 19.633], [8.712, 7.615, 17.138], [7.323, 8.404, 18.424], [3.393, 1.599, 20.1], [1.717, 4.605, 24.187], [3.465, 7.006, 22.18], [5.217, 1.797, 24.14], [10.202, 8.372, 18.306], [8.715, 7.044, 24.132], [9.614, 4.714, 17.783], [6.971, 7.013, 19.998], [10.465, 4.281, 22.372], [5.214, 8.416, 22.663], [1.716, 3.168, 22.66], [10.465, 5.753, 23.761], [7.22, 1.672, 15.621], [6.983, 2.955, 19.802], [5.226, 3.83, 16.428], [5.213, 3.166, 22.664], [6.962, 1.758, 22.18], [7.533, 5.906, 16.572], [2.066, 4.264, 18.873], [2.617, 7.859, 18.04], [5.579, 10.086, 16.766], [8.362, 5.494, 13.243], [8.44, 8.835, 15.661], [4.276, 6.123, 16.513], [6.773, 10.106, 14.759], [7.642, 3.976, 14.525], [7.92, 3.514, 18.02], [10.234, 9.348, 14.168], [5.306, 4.925, 13.975], [4.267, 1.635, 16.45], [2.596, 6.016, 14.698], [1.046, 10.177, 17.583], [3.978, 4.872, 15.117], [1.214, 8.589, 15.754], [0.357, 3.183, 18.445], [3.266, 0.254, 11.956], [3.08, 3.309, 14.978], [9.605, 7.743, 12.88], [0.824, 2.347, 14.814], [3.261, 2.865, 18.476]]}, "notes_on_the_results": {"known_limit": "Where our DFT code holds a lanthanide's 4f shell in the core, it uses pslibrary's PAW files with an added f projector. That projector was set by agreement with VASP, so a repeat in VASP isn't wholly independent. "}, "run_times": ["melt and quench of 2 cells with the learned potential PET-MAD, 64 runs (167 atoms): 3,200 to 5,192 s each on 4 vCPUs (AMD EPYC, Intel Xeon).", "r²SCAN relaxation in our DFT code, 128 runs (167 atoms): 168 to 844 s each on 16 vCPUs (AMD EPYC, Intel Xeon).", "HSE06 single point in our DFT code, 4 runs (167 atoms): 476 to 1,114 s each on 16 vCPUs (AMD EPYC, Intel Xeon)."]}